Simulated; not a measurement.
{"material": "Hf0.5Zr0.5O2 with Y on 12.5% of the cation sites, Ce on 6.25% of the cation sites and compensating vacancies on 3.12% of the O sites, stress-free", "series": ["Hf0.5Zr0.5O2 with 4 X on cation sites, 2 Ce on cation sites and 2 anion vacancies, in a cell of 32 formula units, stress-free: the element X changes", "Hf0.5Zr0.5O2 with 4 Y on cation sites, 2 X on cation sites and 2 anion vacancies, in a cell of 32 formula units, stress-free: the element X changes", "Hf0.5Zr0.5O2 with 2n Y on cation sites, n Ce on cation sites and n anion vacancies, in a cell of 32 formula units, stress-free: the number n changes", "Fluorite oxides with 4 Y on cation sites, 2 Ce on cation sites and 2 anion vacancies, in a cell of 32 formula units, stress-free: the host changes"], "method": "Plane-wave PAW DFT in our DFT code, with static nuclei, in a neutral periodic cell of 32 formula units, Hf13Zr13Y4Ce2O62. Structures were searched with the learned potential PET-MAD, which also proposed the steps, and relaxed on r²SCAN+rVV10's forces at the k-point (¼, ¼, ¼). Values in r²SCAN, PBEsol and LDA are each relaxed again in that functional, on its own lattice, and HSE06's are single points on the r²SCAN+rVV10 structures. Energies, gaps and charges are taken on four k-points that include Γ, after a search for lower electronic states, which also tries spin in the main method, and in the others if the gap is narrow. A gap is between the last filled and the first empty level there, a defect's included. The smooth cutoff is centred at 570 eV, or 510 eV in HSE06. The cell's edges are free and its angles held. The polar phase's long axis is a, its polar and spacer layers alternate along b, and its polar axis is c. Space groups are those of the pure oxides. The starting state was tested for a plateau by relaxing its atoms further, towards 0.001 eV/Å, and then its cell if they moved, and any fall of over 0.5 meV per formula unit was kept. The reversed states and any minimum on a route weren't tested so. The cations are in one fixed quasi-random arrangement. Coordinations are Hoppe's effective ones, with their weighted bond lengths. The dopants' and vacancies' sites aren't searched again in the reversed state, so it can differ in energy. Uniform reversal is a climbing elastic band on which the rows of anions along c are held in step, as is the ions' net shift along a and b. The atoms are otherwise free. A barrier is its top over the starting state. That top wasn't tested for a second unstable direction, so a lower way may lie beside it. The polarisation is half the charge that a reversal moves along c, by Berry phases. Those phases, and the images' and the reversed state's energies, are at (¼, ¼, ¼). The steepest slope is the field along c at which the band's own path would run downhill throughout. Nothing is relaxed in a field, so it only estimates the intrinsic coercive field. Real films switch by nuclei and moving walls, at lower fields. The free path holds no atoms, and its barrier depends on the cell's size. It was searched with PET-MAD, on which its way between the saddles rests. The other methods have only the saddle that is highest in the main one.", "known_errors": ["The checks against measurements give mean differences, for r²SCAN+rVV10 unless another method is named. Our marks were set beforehand. A value's is in brackets, and changes between compositions or stresses have to be within 50% of their size, with 80% going the right way.", "The polarisation by the tetragonal route, against spontaneous ones inferred from Y-doped HfO2 films: 12% off on 3 values (mark 20%). This met our marks.", "That polarisation, against √3 times the remanent one of (111) HfO2 films with Ce, Y or Zr: 2.1 times as large on 5 values (mark 20%); the changes are 46% off; 2 of 2 go the right way. This missed our marks. A remanent value counts only the part of a film that is polar and switches.", "The steepest slope of a uniform reversal's energy against its polarisation, on the route where it's least, against the coercive fields along c of (111) HfO2 films with Ce, Y or Zr: 7.7 times as large on 5 values (mark 50%). This missed our marks. Films switch by nuclei and moving walls.", "Barriers have no measured values. Other dopants weren't checked, nor the effects of vacancies or strain.", "VASP's r²SCAN+rVV10 differs by 4% on 22 barriers (of 74 meV per formula unit on average).", "In undoped crystals, on 24 barriers (of 106 meV per formula unit on average), the differences from the RPA are 5% for r²SCAN+rVV10, 7% for r²SCAN, 5% for PBEsol, 9% for LDA and 12% for HSE06.", "The free path is searched twice, the second time harder, and the lower sound one is kept. ", "Our DFT code warns that the Berry phases' mesh is coarse, but 2×2×4 k-points changed 15 polarisations by 0.3% at most.", "Another quasi-random arrangement of the dopants changed 48 uniform barriers by 11% on average, and 37 meV per formula unit at most."], "doubts": ["Some of these results are doubtful; see the notes after them."], "starting_state": {"r²SCAN+rVV10": {"a_b_c_A": [5.239, 5.126, 5.14], "volume_per_cation_site_A3": 34.51, "by_element": {"Y": {"coordination": 7.0, "bond_A": 2.304, "bader_charge_e": 2.26}, "Hf": {"coordination": 6.6, "bond_A": 2.134, "bader_charge_e": 2.73}, "Zr": {"coordination": 6.4, "bond_A": 2.137, "bader_charge_e": 2.68}, "Ce": {"coordination": 7.1, "bond_A": 2.294, "bader_charge_e": 2.41}, "O": {"coordination": 3.4, "bond_A": 2.158, "bader_charge_e": -1.36}}, "mean_anion_shifts_from_fluorite_A": {"tetragonal_along_a": 0.256, "polar_along_c": 0.177, "antipolar_along_c": 0.174}}, "gap_eV": {"r²SCAN+rVV10": 2.35, "HSE06": 3.91}}, "uniform_reversal": {"by the tetragonal structure": {"motion": "The threefold oxygens go back through their fluorite sites, and the same layers end polar.", "no_band_to_a_reversed_state": "In r²SCAN+rVV10 the reversed state relaxed to a structure nearer to the tetragonal phase. It ended 0.34 Å rms from the pure tetragonal phase, with 3 atoms over 0.7 Å from its sites, and 49% of the way to the polar phase.", "r²SCAN+rVV10": {"tetragonal_minimum": "yes", "anions'_mean_travel_against_the_cations_A": 0.184, "effective_charge_of_an_anion_over_that_travel_e": -1.99, "images": {"charge_switched_uC_per_cm2": [0.0, 4.7, 9.9, 14.7, 22.4, 28.4, 32.8], "largest_force_left_eV_per_A": 0.04}}, "top": {"r²SCAN+rVV10": {"a_b_c_A": [5.215, 5.127, 5.141], "volume_per_cation_site_A3": 34.37, "by_element": {"Y": {"coordination": 7.3, "bond_A": 2.314, "bader_charge_e": 2.26}, "Hf": {"coordination": 6.4, "bond_A": 2.127, "bader_charge_e": 2.73}, "Zr": {"coordination": 6.5, "bond_A": 2.146, "bader_charge_e": 2.69}, "Ce": {"coordination": 7.6, "bond_A": 2.299, "bader_charge_e": 2.41}, "O": {"coordination": 3.4, "bond_A": 2.161, "bader_charge_e": -1.36}}, "mean_anion_shifts_from_fluorite_A": {"tetragonal_along_a": 0.214, "polar_along_c": 0.09, "antipolar_along_c": 0.083}}, "gap_eV": {"r²SCAN+rVV10": 2.42, "HSE06": 3.94}}}, "with the layers changing roles": {"motion": "The spacer layers turn polar as the polar ones turn into spacers. Halfway is the Pbcn structure, or the tetragonal one where the antipolar shift vanishes.", "no_band_to_a_reversed_state": "In r²SCAN+rVV10 the reversed state relaxed to a structure nearer to the tetragonal phase. It ended 0.21 Å rms from the pure tetragonal phase, with 0 atoms over 0.7 Å from its sites, and 15% of the way to the polar phase."}, "across the cation planes": {"motion": "The threefold oxygens go on through a plane of cations, by the Pbcm structure. That moves charge the opposite way to the other two routes.", "polarisation_uC_per_cm2": {"r²SCAN+rVV10": 75.4, "r²SCAN": 75.1}, "steepest_slope_as_a_field_there_and_back_MV_per_cm": {"r²SCAN+rVV10": [28.6, 20.0], "r²SCAN": [28.2, 21.4]}, "r²SCAN+rVV10": {"anions'_mean_travel_against_the_cations_A": 0.844, "effective_charge_of_an_anion_over_that_travel_e": -1.98, "images": {"charge_switched_uC_per_cm2": [0.0, 5.6, 10.4, 13.3, 17.2, 23.0, 31.2, 40.6, 52.1, 66.1, 82.9, 85.1, 95.1, 104.1, 112.7, 122.6, 128.8, 133.4, 136.4, 141.3, 144.5, 147.5, 149.8, 150.7], "largest_force_left_eV_per_A": 0.08}}, "top": {"r²SCAN+rVV10": {"a_b_c_A": [5.296, 5.063, 5.103], "volume_per_cation_site_A3": 34.21, "by_element": {"Y": {"coordination": 6.8, "bond_A": 2.298, "bader_charge_e": 2.24}, "Hf": {"coordination": 6.0, "bond_A": 2.099, "bader_charge_e": 2.7}, "Zr": {"coordination": 6.2, "bond_A": 2.136, "bader_charge_e": 2.67}, "Ce": {"coordination": 6.4, "bond_A": 2.277, "bader_charge_e": 2.38}, "O": {"coordination": 3.1, "bond_A": 2.132, "bader_charge_e": -1.35}}, "mean_anion_shifts_from_fluorite_A": {"tetragonal_along_a": 0.302, "polar_along_c": 0.633, "antipolar_along_c": 0.63}}, "gap_eV": {"r²SCAN+rVV10": 2.18, "HSE06": 3.71}}}}, "r²SCAN+rVV10_structure_at_the_top_across_the_cation_planes": {"cell_A": [[10.593, 0.0, 0.0], [0.0, 10.126, 0.0], [0.0, 0.0, 10.206]], "fractional_positions": {"Y": "0.0139 0.0146 0.9652; 0.5094 0.5074 0.4696; 0.4853 0.7422 0.7148; 0.7361 0.5075 0.2220", "Hf": "0.0148 0.0139 0.4771; 0.9881 0.2455 0.7114; 0.0173 0.5091 0.4626; 0.9888 0.7354 0.2265; 0.2621 0.2313 0.4685; 0.2616 0.7336 0.4834; 0.4789 0.2366 0.7064; 0.5121 0.5126 0.9710; 0.4912 0.7359 0.2244; 0.7492 0.0246 0.7156; 0.7664 0.2365 0.9821; 0.7706 0.2458 0.4682; 0.7454 0.7348 0.9633", "Zr": "0.9814 0.2401 0.2263; 0.0137 0.5203 0.9643; 0.9819 0.7413 0.7132; 0.2315 0.0116 0.2086; 0.2320 0.0110 0.7345; 0.2616 0.2404 0.9722; 0.2344 0.5111 0.7285; 0.2738 0.7530 0.9622; 0.5137 0.0212 0.9801; 0.5125 0.0056 0.4712; 0.7400 0.0072 0.2262; 0.7341 0.5062 0.7118; 0.7633 0.7338 0.4724", "Ce": "0.2386 0.5082 0.2169; 0.4894 0.2475 0.2341", "O": "0.1232 0.1595 0.0963; 0.1224 0.1385 0.3464; 0.1219 0.1434 0.5957; 0.1259 0.1646 0.8422; 0.0398 0.4341 0.2325; 0.1941 0.4193 0.4565; 0.0521 0.4273 0.7358; 0.1873 0.4258 0.9655; 0.1214 0.6592 0.0879; 0.1232 0.6607 0.3487; 0.1189 0.6404 0.5952; 0.1205 0.6627 0.8443; 0.0550 0.9155 0.1917; 0.1757 0.9086 0.4762; 0.0524 0.9249 0.7510; 0.2071 0.9381 0.9693; 0.3740 0.1013 0.0927; 0.3656 0.0861 0.3482; 0.3690 0.0896 0.5978; 0.3805 0.1113 0.8436; 0.2896 0.3082 0.2311; 0.4434 0.3010 0.4748; 0.3050 0.3282 0.7028; 0.4326 0.3349 0.9848; 0.3806 0.6173 0.0876; 0.3721 0.6335 0.3477; 0.3606 0.5993 0.6012; 0.3725 0.5950 0.8484; 0.3258 0.8426 0.1909; 0.4273 0.8351 0.5164; 0.2959 0.8296 0.7502; 0.4645 0.8380 0.9391; 0.6271 0.1454 0.0987; 0.6407 0.1308 0.3586; 0.6234 0.1469 0.5986; 0.6273 0.1226 0.8453; 0.5272 0.4476 0.2331; 0.6979 0.4209 0.4622; 0.5597 0.4113 0.7294; 0.6839 0.4138 0.9919; 0.6179 0.6519 0.0934; 0.6269 0.6604 0.3488; 0.6340 0.6379 0.5976; 0.6272 0.6348 0.8468; 0.5652 0.9122 0.2886; 0.6628 0.8971 0.5854; 0.6918 0.9091 0.0447; 0.8715 0.1068 0.0999; 0.8834 0.0940 0.3508; 0.8776 0.1028 0.5962; 0.8747 0.1324 0.8434; 0.7983 0.3061 0.2465; 0.9534 0.3229 0.4740; 0.8090 0.3270 0.6910; 0.9286 0.3467 0.9998; 0.8776 0.6471 0.0835; 0.8835 0.6063 0.3491; 0.8737 0.6006 0.5909; 0.8731 0.6069 0.8394; 0.8232 0.8389 0.2885; 0.9245 0.8416 0.5345; 0.8151 0.8562 0.8112"}}, "notes_on_the_results": {"doubts": ["The cell that is listed as the polar phase is strongly distorted, and lies 38% of the way to the tetragonal phase. The other energies count from it.", "Of two searches for the stress-free polar phase, before any neutral vacancy was added, the less distorted cell was kept, which lay 38% of the way to another phase or variant. The other, at 43%, was 11 meV per formula unit lower in r²SCAN+rVV10.", "In LDA, the polar phase relaxed to a structure nearer to the cubic phase. It ended 0.20 Å rms from the pure cubic phase, with 0 atoms over 0.7 Å from its sites, and 15% of the way to the monoclinic phase.", "In PBEsol, the reversed state of the route across the cation planes relaxed to a structure nearer to the tetragonal phase. It ended 0.40 Å rms from the pure tetragonal phase, with 7 atoms over 0.7 Å from its sites, and 28% of the way to the antipolar phase.", "In r²SCAN and PBEsol no saddle was found near the free path's top, so it has no value there."]}, "run_times": ["tighter r²SCAN+rVV10 relaxations of the phases in our DFT code, 12 runs (94 atoms): 56 to 329 s each on 8 vCPUs (AMD EPYC, Intel Xeon).", "one route's r²SCAN+rVV10 relaxations and elastic bands in our DFT code, with starts and steps from PET-MAD, 3 runs (94 atoms): 646 to 3,493 s each on 8 vCPUs (AMD EPYC, Intel Xeon).", "a search for paths with PET-MAD, and its r²SCAN+rVV10 saddles in our DFT code, 2 runs (94 atoms): 628 to 1,897 s each on 16 vCPUs (Intel Xeon).", "r²SCAN+rVV10 single points in our DFT code, with a search for lower electronic states and Bader charges (94 atoms): 3,789 s on 8 vCPUs (Intel Xeon).", "the phases, bands and saddle relaxed again in r²SCAN, in our DFT code, with steps from PET-MAD (94 atoms): 3,641 s on 8 vCPUs (Intel Xeon).", "tighter r²SCAN relaxations of the phases in our DFT code (94 atoms): 450 s on 8 vCPUs (Intel Xeon).", "r²SCAN single points in our DFT code, with a search for lower electronic states (94 atoms): 1,300 s on 8 vCPUs (Intel Xeon).", "the phases, bands and saddle relaxed again in PBEsol, in our DFT code, with steps from PET-MAD (94 atoms): 706 s on 8 vCPUs (Intel Xeon).", "tighter PBEsol relaxations of the phases in our DFT code (94 atoms): 714 s on 8 vCPUs (Intel Xeon).", "PBEsol single points in our DFT code, with a search for lower electronic states (94 atoms): 623 s on 8 vCPUs (Intel Xeon).", "the phases, bands and saddle relaxed again in LDA, in our DFT code, with steps from PET-MAD (94 atoms): 390 s on 8 vCPUs (AMD EPYC).", "tighter LDA relaxations of the phases in our DFT code (94 atoms): 683 s on 8 vCPUs (Intel Xeon).", "LDA single points in our DFT code, with a search for lower electronic states (94 atoms): 186 s on 8 vCPUs (Intel Xeon).", "HSE06 single points in our DFT code, with a search for lower electronic states (94 atoms): 6,705 s on 16 vCPUs (Intel Xeon).", "r²SCAN+rVV10 single points in our DFT code, with a search for lower electronic states and Berry phases (94 atoms): 4,058 s on 8 vCPUs (Intel Xeon).", "r²SCAN single points in our DFT code, with a search for lower electronic states and Berry phases (94 atoms): 2,185 s on 8 vCPUs (Intel Xeon).", "r²SCAN+rVV10 single points in our DFT code, with a search for lower electronic states, 2 runs (94 atoms): 412 to 456 s each on 8 vCPUs (Intel Xeon)."]}